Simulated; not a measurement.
{"formula": "ZnTe", "space_group": "F-43m", "property": "orbital make-up of the electronic states", "method": {"name": "r²SCAN+rVV10, with Löwdin's projections of the states", "program": "our DFT code", "known_error": "In our tests on 61 crystals, our DFT code and VASP agreed within 0.05 eV on a centre and 1 point on a share nine times in ten, but another choice of orbitals often changes a share by 10 to 60% of itself, and typically moves a centre by 0.1 eV, or by 0.3 for an early metal's d and 0.7 for a metal's p."}, "notes": ["Our DFT code projects the states on free atoms' orbitals, made orthogonal by Löwdin's method, and our own script averages over energy, so counts and shares are approximate.", "A shell's centre is the mean energy of the middle 80% of its filled states, over all its element's atoms, and its marks are the means around their 10% and 90% points. Its count includes its share of the bonds, so a formally empty shell has one too.", "In our tests against measurement (in arXiv:1505.05245 and arXiv:2007.11150), r²SCAN put the d states of Zn and Cd 1.6 to 3.2 eV too high.", "Energies are from the valence-band top, and states are counted down to −17 eV. A shell may have gaps between its marks, so its centre is a mean and needn't be a level. Weight in a distant band can pull a mark far out, and the centre too.", "The shares of the highest filled and the lowest empty state are means over any states that are degenerate with them. Those within 0.3 eV can differ, since a flatter band nearby can outweigh that state.", "These states are calculated without spin–orbit coupling, which would split Te 5p.", "The remaining notes are on the crystal's structure and ground state.", "The gap in r²SCAN+rVV10 is typically 20 to 30% too narrow, by our tests.", "With spin–orbit coupling a gap in r²SCAN+rVV10 is usually too narrow, so it needn't be nearer the real one than the gap without."], "caution": "Some of these results are doubtful; see the notes after them.", "values": {"filled_shells": {"Zn 3d": {"electrons_per_atom": 10.0, "centre_eV": -6.93, "lower_mark_eV": -7.1, "upper_mark_eV": -6.7}, "Te 5s": {"electrons_per_atom": 1.9, "centre_eV": -11.21, "lower_mark_eV": -11.7, "upper_mark_eV": -7.9}, "Te 5p": {"electrons_per_atom": 5.1, "centre_eV": -2.49, "lower_mark_eV": -5.3, "upper_mark_eV": -0.9}}, "shares_within_0.3_eV_of_the_valence_band_top_percent": {"Te 5p": 92, "Zn 3d": 4, "the rest": 4}, "shares_within_0.3_eV_of_the_conduction_band_bottom_percent": {"Te 5s": 29, "Te 5p": 8, "the rest": 62}, "shares_of_the_highest_filled_state_percent": {"Te 5p": 93, "Zn 3d": 5, "the rest": 3}, "shares_of_the_lowest_empty_state_percent": {"Te 5s": 33, "the rest": 67}}, "structure": {"cell": {"a": 6.082}, "sites": [["Zn", "4a", 0, 0, 0], ["Te", "4c", 0.25, 0.25, 0.25]], "relaxed_in": "r²SCAN+rVV10", "starting_structure": "a calculated one from the Materials Project"}, "ground_state": {"method": "r²SCAN+rVV10", "program": "our DFT code", "energy_above_hull_meV_per_atom": 0, "magnetic_order": "none"}, "notes_on_the_results": {"notes": ["At the conduction-band bottom the band is so light that few k-points lie near it, so the shares within 0.3 eV of it may be off by 10 points.", "The rest of the states lies in shells that aren't named, such as most elements' outer s, or in no orbital, as between the atoms. At the conduction-band bottom it is so large that the named shells are a poor description. Most metals' empty p shells aren't projected on, so their neighbours' counts and shares take in part of that weight.", "The remaining notes are on the crystal's structure and ground state.", "The crystal's relaxation began in space group P3_1 with 6 atoms in the primitive cell, and ended within 0.03 Å of the higher symmetry of space group F-43m."]}, "run_times": {"this_property": ["Our DFT code, r²SCAN+rVV10 single point with density of states (2 atoms, 7×7×7 k-mesh, 16×16×16 k-mesh for the density of states): 8 s on 4 vCPUs (AMD EPYC)."]}}